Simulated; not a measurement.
{"formula": "ErCoC2", "space_group": "Amm2", "property": "surface energy and work function", "of": {"face": "(1 0 0)", "termination": "half a plane of Er, with CoC2 at 1.75 Å beneath it as cut"}, "method": {"name": "r²SCAN on a slab", "program": "our DFT code", "known_error": "In our r²SCAN tests, work functions were 0.2 eV too low on average and up to 0.7 (37 faces of 16 crystals), and five elements' mean surface energies within 21% of measurement; compounds' are untested."}, "notes": ["The slab has no spin, so any moment that Co would take up at the face is left out.", "The surface stress is rough: in our test on one face of a metal, it went from 0.8 to 1.9 N/m with the mesh and the thickness.", "The cut leaves half of one plane on each side, and a face that ends in a whole plane can have very different values.", "The cut breaks 30.3 Er–C (2.60 to 2.62 Å) and 22.7 Er–Co (2.87 to 2.91 Å) bonds per nm², for the two new faces together.", "The slab is bare and stoichiometric. A learned potential (PET-OMat) chose its cut and starting positions, from which r²SCAN relaxed it. A reconstruction may have been missed, and no other thickness was tried.", "The remaining notes are on the crystal's structure and ground state.", "Er is calculated as trivalent, with its 4f electrons held in the core, so their moment and levels are left out. Its PAW file is pslibrary's, regenerated with an added f projector that was set by agreement with VASP."], "caution": "Some of these results are doubtful; see the notes after them.", "structure": {"cell": {"a": 3.499, "b": 4.456, "c": 5.933}, "sites": [["Er", "2a", 0, 0, 0], ["Co", "2b", 0.5, 0, 0.3842], ["C", "4e", 0.5, 0.1544, 0.693]], "relaxed_in": "r²SCAN", "starting_structure": "a calculated one from the Materials Project", "slab": {"atoms": 32, "thickness_A": 14.0, "surface_cell": {"a": 4.46, "b": 5.93, "gamma": 90.0}}}, "values": {"surface_energy_J_per_m2": 2.05, "work_function_eV": 2.25, "tensile_surface_stress_averaged_over_directions_N_per_m": 0.8, "outer_atoms_move_out_from_slab_middle_A": {"Er": -0.32}}, "ground_state": {"method": "r²SCAN", "program": "our DFT code", "energy_above_hull_meV_per_atom": 0, "magnetic_order_without_4f_moments": "none"}, "notes_on_the_results": {"notes": ["Those differ slightly, which adds to the error of any difference between the runs, and can by itself fail a check."]}, "run_times": {"this_property": ["The learned potential PET-OMat, first guess at the structure, which DFT may not use (4 atoms): 9 s on 4 vCPUs (AMD EPYC).", "The learned potential PET-OMat, screening and relaxations of candidate slabs, 3 runs (at most 112 atoms): from 42 s (1 face) to 2.9 min (12 faces) on 16 vCPUs (AMD EPYC), summing to 4.5 min.", "Our DFT code, r²SCAN relaxation in a fixed cell, 4 runs (cell with vacuum): from 25 s (16 atoms, 110 k-points, 5 steps) to 84 s (32 atoms, 60 k-points, 7 steps) on 16 vCPUs (AMD EPYC), summing to 3.3 min.", "Our DFT code, r²SCAN single point, 5 runs: from 15 s (8 atoms, 2,470 k-points) to 70 s (32 atoms, 120 k-points, cell with vacuum) on 16 vCPUs (AMD EPYC), summing to 3.2 min.", "Our DFT code, r²SCAN single point, 2 runs (4 atoms): 45 s (4,560 k-points) and 72 s (4,290 k-points) on 4 vCPUs (AMD EPYC).", "Our DFT code, r²SCAN single point (32 atoms, 130 k-points, cell with vacuum): 3.4 min on 16 vCPUs (AMD EPYC).", "Together these used 4.0 vCPU-hours.", "These runs were for 4 cuts of its faces together."]}}